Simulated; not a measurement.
{"formula": "YNbNi2Sn2", "space_group": "Pmn2_1", "property": "refractive index and optical absorption", "method": {"name": "r²SCAN by independent particles, moved to HSE06's gap, without excitons, local fields, phonons or spin–orbit coupling", "program": "dft", "known_error": "In our tests on 54 crystals with direct gaps over 1.2 eV, it missed the refractive index measured below the gap by 3% on average, while Abbe numbers were about a quarter too high, and absorption near the edge was often only half the measured."}, "notes": ["The onsets share the error of HSE06's gap. In our tests on eight compounds of Cr, Fe, Co or Ni without moments, HSE06's gap was always wider than the measured one, by 0.5 to 2.3 eV, about as much as it lay above plain r²SCAN's.", "The remaining notes are on the crystal's structure and ground state.", "In an intermetallic compound, boride, carbide or silicide of a transition metal, the gap in r²SCAN can be too wide as well as too narrow."], "structure": {"cell": {"a": 4.326, "b": 8.741, "c": 6.171}, "sites": [["Y", "2a", 0, 0.1214, 0], ["Nb", "2a", 0, 0.6235, 0.0119], ["Ni", "2a", 0, 0.3892, 0.2685], ["Ni", "2a", 0, 0.8504, 0.2356], ["Sn", "2a", 0, 0.1362, 0.4965], ["Sn", "2a", 0, 0.6192, 0.5179]], "relaxed_in": "r²SCAN", "starting_structure": "a calculated one from the Open Quantum Materials Database"}, "values": {"refractive_index_at_long_wavelengths": 4.71, "electronic_permittivity": 22.1, "refractive_index_at_589_nm": 5.1, "refractive_index_at_589_nm_by_polarisation": {"along a": 5.26, "along b": 4.93, "along c": 5.1}, "birefringence_at_long_wavelengths": 0.026, "birefringence_at_589_nm": 0.337, "abbe_number": null, "onset_of_direct_absorption_at_1_per_μm_eV": 0.9, "onset_above_band_gap_eV": 0.4, "onset_of_direct_absorption_at_10_per_μm_eV": 1.16, "direct_absorption_at_589_nm_per_μm": 62, "efficiency_of_an_ideal_solar_cell_0.5_μm_thick_by_direct_absorption_percent": 11.6}, "ground_state": {"method": "r²SCAN", "program": "dft", "energy_above_hull_meV_per_atom": 0, "magnetic_order": "none"}, "notes_on_the_results": {"notes": ["The least direct gap is 0.62 eV, as in HSE06. The band gap in HSE06 is 0.50 eV, and without phonons nothing is absorbed between the two.", "The transition across r²SCAN's least direct gap, at Γ, is weak: its Kane energy 2|p|²/m is 0.02 eV, as a mean over polarisations (0.00 along a, 0.00 along b and 0.06 along c). The first transition at that point whose mean Kane energy is 1 eV or more lies 1.94 eV higher.", "Some polarisation reaches 1 per μm at 0.80 eV, and at 0.96 eV all of them do, a spread of 0.16 eV. By axis, it is first reached at 0.80 eV along a, 0.96 eV along b and 0.95 eV along c.", "Up to 8 eV, the mean ε₂, smoothed by 0.1 eV, has peaks of 27 at 2.1 eV and 19 at 3.2 eV.", "Light of 589 nm lies above the direct gap, so the index there is the real part of a complex one, which we haven't tested and which can change fast with the wavelength. The mean index doesn't rise from 656 nm to 486, where it is 5.29 and 3.71, so it has no Abbe number.", "Sunlight (AM1.5G) offers 66.7 mA/cm² above the band gap of 0.50 eV, of which a film 500 nm thick on a mirror, with no reflection at its front, absorbs 53.4 by direct transitions. With only the radiative loss of a perfect absorber with that gap, a film's efficiency would be 11.6%."]}, "run_times": {"this_property": ["HSE06 single point with band energies (12 atoms, 105 k-points, bands at 11 k-points): 49 s on 16 vCPUs (AMD EPYC).", "r²SCAN single point with independent-particle optics (12 atoms, 140 k-points, 70-point k-mesh for the optics, 174 bands, k·p interpolation between the k-points): 1.9 min on 4 vCPUs (AMD EPYC).", "r²SCAN single point with independent-particle optics (12 atoms, 140 k-points, 1 k-point for the optics, 58 empty bands): 58 s on 4 vCPUs (AMD EPYC).", "Together these used 25 vCPU-minutes."]}}